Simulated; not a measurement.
{"formula": "Ca2Sb2O2Se3", "space_group": "C2/m", "property": "effective masses", "method": {"name": "r²SCAN without spin–orbit coupling or phonons, as the bare bands' conductivity masses, averaged over each edge's carriers at 300 K", "program": "The DFT code and BoltzTraP2 26.3.1", "known_error": "In our tests against HSE06 with spin–orbit coupling, r²SCAN's mean masses were 8% off for the electrons of 12 semiconductors and 13% off for the holes of nine, which were mostly too light."}, "notes": ["A carrier's mass is the harmonic mean over directions.", "The distance to the next band is the least at one k-point, among the states within 0.1 eV of the edge.", "Spin–orbit coupling on its heavy atoms can change the masses markedly.", "Coordinates of k are in the reciprocal axes of the conventional cell."], "caution": "The crystal's structure or ground state is in some doubt; see the notes after the results.", "values": {"electron_mass_mₑ": 0.32, "electron_masses_by_direction_mₑ": {"at 8° from the normal to the bc plane": 0.17, "along b": 0.36, "at 8° from c": 2.0}, "electron_density_of_states_mass_mₑ": 0.76, "effective_density_of_conduction_states_at_300_K_per_cm3": 1.7e+19, "conduction_bottom_at": "near k = (1, 0.33, 0)", "distance_to_the_next_conduction_band_eV": 1.32, "hole_mass_mₑ": 0.27, "hole_masses_by_direction_mₑ": {"at 16° from the normal to the bc plane": 0.13, "along b": 0.37, "at 16° from c": 1.4}, "hole_density_of_states_mass_mₑ": 0.4, "effective_density_of_valence_states_at_300_K_per_cm3": 6.3e+18, "valence_top_at": "zone-boundary point k = (1, 0, 0)", "distance_to_the_next_valence_band_eV": 1.99}, "structure": {"cell": {"a": 12.988, "b": 3.924, "c": 9.194, "beta": 122.1}, "sites": [["Ca", "4i", 0.1129, 0, 0.4014], ["Sb", "4i", 0.305, 0, 0.8567], ["O", "4i", 0.3133, 0, 0.648], ["Se", "2a", 0, 0, 0], ["Se", "4i", 0.3758, 0, 0.3034]], "relaxed_in": "r²SCAN", "starting_structure": "a calculated one, made by putting other elements into a structure from the Materials Project or the Crystallography Open Database and relaxing it with the learned potential PET-OMat"}, "ground_state": {"method": "r²SCAN", "program": "dft", "energy_above_hull_meV_per_atom": 4, "magnetic_order": "none"}, "notes_on_the_results": {"notes": ["The remaining notes are on the crystal's structure and ground state.", "In r²SCAN, a gap as narrow as this crystal's is often half the real one, or less."]}, "run_times": {"this_property": ["r²SCAN single point with band energies, 2 runs (9 atoms, 120 k-points): 12 s (bands at 1 k-point) and 26 s (bands at 85 k-points) on 4 vCPUs (AMD EPYC).", "r²SCAN single point with band energies, 4 runs (9 atoms, 120 k-points): from 13 s (bands at 303 k-points) to 17 s (bands at 320 k-points) on 16 vCPUs (AMD EPYC), summing to 57 s.", "BoltzTraP2, band interpolation and Boltzmann transport (9 atoms, 2 bands, 611 irreducible k-points): 5 s on 4 vCPUs (Intel Xeon).", "Together these used 18 vCPU-minutes."]}}